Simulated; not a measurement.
{"formula": "Hf", "space_group": "P6_3/mmc", "property": "the elastic constants, and the bulk, shear and Young's moduli", "method": {"name": "small strains, starting from the crystal as relaxed in revTPSS", "program": "VASP 6.6.1", "run_in": "revTPSS", "as_run": ["VASP strained the relaxed crystal, in revTPSS."], "in_general": "The cell is strained slightly along each independent direction, its atoms are relaxed, and the elastic constants are read from the stresses, in the ground state's own method and magnetic order. The moduli are Hill's means for a dense polycrystal at 0 K. They say how a perfect crystal gives at first, and nothing of when it yields or breaks. Our DFT code, VASP or ABINIT gives the forces and stresses, and our own scripts fit the constants to them. Outside our DFT code they also relax the atoms, and they correct VASP's stress for its cutoff."}, "notes": ["VASP strained the relaxed crystal, in revTPSS."], "values": {"bulk_modulus_in_GPa": 116, "shear_modulus_in_GPa": 59, "Young's_modulus_in_GPa": 152}, "structure": {"cell": {"a": 3.164, "c": 5.009}, "sites": [["Hf", "2c", "1/3", "2/3", 0.25]], "relaxed_in": "revTPSS", "starting_structure": "a measured one from the Crystallography Open Database"}, "notes_on_the_results": {"notes": ["Elastic constants in GPa (atoms relaxed under strains of about 2%, x along a and y in the plane of a and b): C₁₁ = 195, C₁₂ = 75.6, C₁₃ = 72.2, C₃₃ = 212, C₄₄ = 55.2.", "A polycrystal, by Hill's mean: bulk modulus 116 GPa, shear modulus 59.3 GPa, Young's modulus 152 GPa, Poisson's ratio 0.28."]}, "run_times": {"this_calculation": ["The learned potential PET-OMat, finite-difference Hessian to precondition DFT's relaxation, 4 runs (2 atoms): 1 to 10 s each on 4 vCPUs (AMD EPYC), summing to 22 s.", "VASP, revTPSS relaxation in a fixed cell for the elastic constants, 2 runs (2 atoms, 10,816 k-points, 1 step): 80 to 81 s each on 16 vCPUs (Intel Xeon).", "VASP, revTPSS relaxation in a fixed cell for the elastic constants, 2 runs (2 atoms, 10,816 k-points, 3 steps): 7.2 to 8.9 min each on 32 vCPUs.", "Together these used 9.3 vCPU-hours."]}}